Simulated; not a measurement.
{"formula": "Cs5LiBi2", "space_group": "P6_3/mmc", "property": "Bader charges", "method": {"name": "r²SCAN+rVV10, with Bader's analysis of the density", "program": "our DFT code", "known_error": "In our tests on over 100 crystals, our DFT code's and VASP's mean charges of an element differed by 0.01 e in the median, and by about 0.3 e at most, in perchlorates, where our DFT code's match a calculation with all the electrons."}, "notes": ["A Bader charge is not an oxidation state: in a salt it's usually smaller, and in an alloy it also counts how the atoms share the space.", "Our own script averages the atoms' charges, and gives any maximum of the density on a bond between two like atoms of a non-metal or metalloid to those atoms.", "The values leave out spin–orbit coupling.", "The remaining notes are on the crystal's structure and ground state.", "Without spin–orbit coupling, the gap in r²SCAN+rVV10 of a compound of Pb, Bi or Po can be far wider than the real one, as it is in PbTe and Bi₂Te₃.", "With spin–orbit coupling a gap in r²SCAN+rVV10 is usually too narrow, so it needn't be nearer the real one than the gap without."], "values": {"mean_charges_e": {"Cs": 0.64, "Li": 0.84, "Bi": -2.02}, "mean_basin_volumes_Å3": {"Cs": 47.1, "Li": 5.2, "Bi": 81.7}}, "structure": {"cell": {"a": 6.65, "c": 21.676}, "sites": [["Cs", "2c", "1/3", "2/3", 0.25], ["Cs", "4e", 0, 0, 0.1389], ["Cs", "4f", "1/3", "2/3", 0.0531], ["Li", "2d", "1/3", "2/3", 0.75], ["Bi", "4f", "1/3", "2/3", 0.6262]], "relaxed_in": "r²SCAN+rVV10", "starting_structure": "a calculated one from the Alexandria database"}, "ground_state": {"method": "r²SCAN+rVV10", "program": "our DFT code", "energy_above_hull_meV_per_atom": 27, "magnetic_order": "none"}, "notes_on_the_results": {"notes": ["The basins leave out 3% of the cell, where the density is under 0.001 electrons per bohr³.", "The remaining notes are on the crystal's structure and ground state.", "Spin–orbit coupling takes the ground state's density of states at the Fermi level from 0.00 to 0.09 per eV per atom."]}, "run_times": {"this_property": ["Our DFT code, r²SCAN+rVV10 single point with Bader charges (16 atoms, 72 k-points): 73 s on 4 vCPUs (Intel Xeon)."]}}